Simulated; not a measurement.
{"formula": "Ca2LaIr", "space_group": "Cmcm", "property": "plasma frequency and Fermi velocity", "method": {"name": "r²SCAN+rVV10", "program": "The DFT code and BoltzTraP2 26.3.1", "known_error": "In our tests on 28 metals, its plasma frequencies missed the measured ones by 13% in the median and were mostly too high, most of all in the magnets Fe and FeSn, at 1.7 and 2.6 times the measured."}, "notes": ["BoltzTraP2 interpolated the bands from 1020 irreducible k-points. The sums over the Fermi surface are at 300 K, without spin–orbit coupling. The plasma frequency is Drude's, unscreened. All electrons are taken to have one mean free path λ, which isn't calculated. Correlations that make electrons heavier are left out."], "structure": {"cell": {"a": 3.999, "b": 13.057, "c": 9.512}, "sites": [["Ca", "8f", 0, 0.1533, 0.0712], ["La", "4c", 0, 0.4142, 0.25], ["Ir", "4c", 0, 0.7724, 0.25]], "relaxed_in": "r²SCAN+rVV10", "starting_structure": "a calculated one from the Open Quantum Materials Database"}, "values": {"plasma_frequency_eV": 1.8, "rms_fermi_velocity_1e5_m_per_s": 2.99, "resistivity_times_mean_free_path_1e-16_ohm_m2": 48.6, "lowest_plasma_frequency_eV": 1.63, "highest_plasma_frequency_eV": 1.89, "resistivity_times_mean_free_path_along_best_axis_1e-16_ohm_m2": 41.0, "resistivity_times_mean_free_path_along_worst_axis_1e-16_ohm_m2": 56.8}, "ground_state": {"method": "r²SCAN+rVV10", "program": "dft", "energy_above_hull_meV_per_atom": 7, "magnetic_order": "none"}, "notes_on_the_results": {"notes": ["The plasma frequency is 1.89 eV along b, 1.86 along a and 1.63 along c, with a root mean square of 1.80. On their own k-mesh, these sums have 0.43 states per eV and atom at the Fermi level.", "The resistivity times λ is 41.0 × 10⁻¹⁶ Ω m² along a, 50.7 along b and 56.8 along c, with a harmonic mean of 48.6."]}, "run_times": {"this_property": ["r²SCAN+rVV10 single point with band energies, 7 runs (8 atoms, 180 k-points): from 11 s (bands at 168 k-points) to 30 s (bands at 1,020 k-points) on 16 vCPUs (AMD EPYC), summing to 2.1 min.", "BoltzTraP2, band interpolation and Boltzmann transport, 4 runs (8 atoms, 6 bands): from 2 s (66 irreducible k-points) to 6 s (1,020 irreducible k-points) on 4 vCPUs (Intel Xeon), summing to 13 s.", "Together these used 35 vCPU-minutes."]}}